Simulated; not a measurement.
{"formula": "Li2PdO2", "space_group": "Immm", "property": "point defect", "of": {"defect": "O vacancy"}, "method": {"name": "r²SCAN supercell at one k-point, searched from several starting structures in PBEsol, corrected for its size, and set against HSE06's band edges", "program": "VASP 6.6.1, with our DFT code for the band edges and the permittivity, and pydefect 0.10.1 for the correction", "known_error": "Seven anion vacancies' levels were 0.6 eV from measured ones on average; formation energies were 0.5 eV off for Schottky and Frenkel pairs, nearly all in halides, and a like calculation of neutral oxygen vacancies was 0.8 eV off."}, "notes": ["Charges from +2 to −2 were calculated, in a supercell of 80 atoms whose images lie 9.6 Å apart. There, at one mean-value k-point, away from Γ, VASP relaxed ten defect structures with PBEsol, and then, with r²SCAN, the best at each charge that the defect held. A relaxation stops, often at its first step in the second functional, once it is predicted to gain under 4 meV more in the first or 8 meV in the second, and that gain is counted. One that runs out of steps may have up to 50 meV left. The size correction (after Kumagai and Oba) uses a static permittivity of 5.7 to 14.4 by axis.", "O₂ is taken as no richer than at 1000 K and 1 bar, and all else is at 0 K.", "The remaining notes are on the crystal's structure and ground state.", "In our tests on compounds of Rh, Ir, Pd, Pt or Au with oxygen or a halogen, the gap in r²SCAN was typically 30 to 50% narrower than HSE06's, which may itself be too wide."], "caution": "Some of these results are doubtful; see the notes after them.", "values": {"host_band_gap_eV": 3.2, "stable_charges": [0, -1], "further_charges_may_be_stable": true, "transition_levels": [{"charges": "0/-1", "above_valence_band_eV": 2.45, "below_conduction_band_eV": 0.75}], "formation_energy_with_fermi_level_at_valence_band_top_eV": {"+1": 1.98, "0": 1.77, "-1": 4.22}, "formation_energy_with_fermi_level_in_mid_gap_eV": 1.77, "growth_for_these_energies": {"favours_the_defect": "most", "chemical_potentials_from_elements_at_0_K_eV": {"O": -1.54}, "in_equilibrium_with": ["elemental Pd", "solid Li₂O from the Materials Project"]}, "opposite_growth": {"chemical_potentials_from_elements_at_0_K_eV": {"O": -1.17}, "in_equilibrium_with": ["solid Li₂PdO₃ from the Materials Project"], "adds_to_formation_energy_eV": 0.37}, "unpaired_electrons": {"0": 0, "-1": 1}, "capture_of_a_carrier": {"charge_before": -1, "captures": "hole", "zero_phonon_line_eV": 2.45, "relaxation_energy_eV": 0.68, "mean_phonon_energy_meV": 56, "huang_rhys_factor": 12.3, "classical_barrier_to_nonradiative_capture_eV": 1.14, "emission_peak_if_radiative_eV": 1.77, "emission_width_at_300_K_eV": 0.52}}, "structure": {"cell": {"a": 2.991, "b": 3.743, "c": 9.203}, "sites": [["Li", "4i", 0, 0, 0.2992], ["Pd", "2a", 0, 0, 0], ["O", "4j", 0.5, 0, 0.1509]], "relaxed_in": "r²SCAN", "starting_structure": "a measured one from the Crystallography Open Database"}, "ground_state": {"method": "r²SCAN", "program": "our DFT code", "energy_above_hull_meV_per_atom": 0, "magnetic_order": "none"}, "notes_on_the_results": {"notes": ["Aligned by the mean electrostatic potential, HSE06's valence-band top lies 0.96 eV below r²SCAN's, and its conduction-band bottom 0.66 eV above r²SCAN's, whose gap is 1.57 eV with the supercell's settings. Unless it is said below, a deep level stays put while those edges move, so its depth changes by that edge's shift.", "No positive state was found to be stable in the gap (though the crossing (+1/0) lies only 0.20 eV inside the valence band).", "At a charge of 0, its 4 nearest Li (at first 1.93 to 2.02 Å away) move by up to 0.2 Å outwards, and its 2 nearest Pd (at first 2.04 Å away) move about 0.15 Å inwards. At a charge of −1, with one unpaired electron and 73% of the atoms' spin on two Pd, its 4 nearest Li (at first 1.93 to 2.02 Å away) move by up to 0.2 Å outwards, and its 2 nearest Pd (at first 2.04 Å away) move about 0.2 Å inwards.", "At a charge of −1 the defect can capture a hole from the valence-band top, which frees 2.45 eV. The atoms then move, by 1.8 amu^½ Å in mass-weighted distance, and give 0.68 eV to phonons, so the emission peaks at 1.77 eV. Of that relaxation, 0.20 eV is the correction for the cell's size, mostly for the ions' polarisation beyond it. The motion and its forces are only those within the cell. By the forces that set off that motion, the phonons' mean energy is 56 meV, and so the Huang–Rhys factor is 12. That makes the band 0.46 eV wide at half its height in the cold, and 0.52 eV at 300 K. The two states' parabolas cross 1.1 eV up, which is the classical barrier to capture without light. Any error in HSE06's gap passes into these energies. Stiff modes rule the phonons' mean energy, so the Huang–Rhys factor is a lower bound. The hole is taken from its band's edge, though by this method it first traps itself in this crystal, by perhaps 0.23 eV, which would lower the zero-phonon line by as much. In our tests in GaN, this method's emission peaks were 0.15 to 0.9 eV too low.", "The charge +1 would be stable if its energy weren't taken to move with the valence-band top from r²SCAN to HSE06. In our runs HSE06 gave about two thirds of such defects a positive charge, so any level near that band may be wrong, and +1 may be stable.", "With the Fermi level at the valence-band top, the formation energy is 8.70 eV at a charge of −2. By these runs that charge is never stable, and in a larger cell the defect may not keep it.", "At a charge of +1, where it isn't stable, the last carriers may be the band's own, which only so small a cell holds near the defect. In such a compound of Pd, HSE06's gap may be too wide as well as too narrow, and the levels' depths err with it. The edges' error also passes into the formation energies of charged states, and of those with a shallow or localised carrier."]}, "run_times": {"this_property": ["Our DFT code, r²SCAN single point (5 atoms, 200 k-points): 5 s on 4 vCPUs (AMD EPYC).", "Our DFT code, HSE06 single point with band energies (5 atoms, 243 k-points, bands at 6 k-points): 20 s on 16 vCPUs (AMD EPYC).", "Our DFT code, r²SCAN single point with band energies (5 atoms, 384 k-points, bands at 4 k-points): 7 s on 4 vCPUs (AMD EPYC).", "Our DFT code, r²SCAN DFPT Γ-point phonons, permittivity and Born charges with their ground state (5 atoms, 320 k-points, further k-points of its own for the field's response): 16 s on 16 vCPUs (AMD EPYC).", "pydefect, finite-size charge corrections, 12 runs: 2 to 3 s each on 4 vCPUs, summing to 26 s.", "Its runs, timed or not, include those on the perfect crystal, and any on an element, but not those behind its hull of competing phases."]}}